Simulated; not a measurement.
{"formula": "Ag2Ga2TeS3", "space_group": "C2", "property": "point defect", "of": {"defect": "Te on S's site", "site": ["S", "4c", 0.2492, 0.7123, 0.7033]}, "method": {"name": "r²SCAN supercell at one k-point, searched from several starting structures in PBEsol, corrected for its size, and set against HSE06's band edges", "program": "VASP 6.6.1, with our DFT code for the band edges and the permittivity, our DFT code for the search for higher spins, and pydefect 0.10.1 for the correction"}, "notes": ["An electron that might trap itself beside it wasn't sought. Only the nearest neighbours are listed, so longer bonds may be left out.", "The remaining notes are on the crystal's structure and ground state.", "r²SCAN puts Cu's and Ag's filled d levels too high, so such a compound's gap is typically 0.6 to 1.1 eV too narrow, and can close."], "caution": "Some of these results are doubtful; see the notes after them.", "values": {"host_band_gap_eV": 1.92, "stable_charges": null, "transition_levels": null, "formation_energy_with_fermi_level_at_valence_band_top_eV": {"0": 0.18}, "formation_energy_with_fermi_level_in_mid_gap_eV": 0.18, "growth_for_these_energies": {"favours_the_defect": "most", "chemical_potentials_from_elements_at_0_K_eV": {"Te": -0.39, "S": -0.98}, "in_equilibrium_with": ["the phases into which the crystal would decompose, in its place", "solid AgGaS₂ from the Materials Project", "solid AgGaTe₂ from the Materials Project"]}}, "structure": {"cell": {"a": 12.124, "b": 5.797, "c": 6.044, "beta": 117.53}, "sites": [["Ag", "4c", 0.143, 0, 0.8735], ["Ga", "4c", 0.1292, 0.4557, 0.3928], ["Te", "2a", 0, 0.703, 0], ["S", "2b", 0, 0.2462, 0.5], ["S", "4c", 0.2492, 0.7123, 0.7033]], "relaxed_in": "r²SCAN", "starting_structure": "a calculated one, made by putting other elements into a structure from the Materials Project or the Crystallography Open Database and relaxing it with the learned potential PET-OMat"}, "ground_state": {"method": "r²SCAN", "program": "our DFT code", "energy_above_hull_meV_per_atom": 25, "magnetic_order": "none"}, "notes_on_the_results": {"notes": ["Charges from +2 to −2 were calculated, in a supercell of 48 atoms whose images lie 10.7 Å apart. There, at one mean-value k-point, away from Γ, VASP relaxed 16 defect structures with PBEsol, and then, with r²SCAN, the best at each charge that the defect held. A relaxation stops, often at its first step in the second functional, once it is predicted to gain under 4 meV more in the first or 8 meV in the second, and that gain is counted. One that runs out of steps may have up to 50 meV left. The size correction (after Kumagai and Oba) uses a static permittivity of 9.7 to 10.4 by axis. Of two sites it is on the one that is lowest at a charge of 0, by 0.05 eV in PBEsol. Its other charges were started only there, and on another site its levels may differ.", "Aligned by the mean electrostatic potential, HSE06's valence-band top lies 0.41 eV below r²SCAN's, and its conduction-band bottom 0.19 eV above r²SCAN's, whose gap is 1.31 eV with the supercell's settings. These values leave out spin–orbit coupling, which narrows the ground state's gap by 0.02 eV. Unless it is said below, a deep level stays put while those edges move, so its depth changes by that edge's shift.", "It isn't known whether the defect can turn positive.", "At a charge of 0, it has 2 Ga at 2.57 Å and 2 Ag at 2.77 Å, where S had 2 Ga at 2.30 Å and 2 Ag at 2.59 Å.", "These energies put the crystal 25 meV per atom above its competing phases of other formulas, which is within the functional's error, so it is taken as level with them, which narrows the chemical potentials' range or fixes them.", "Where a closed shell's last filled and first empty orbitals lay close in energy and were at least partly localised, our DFT code relaxed it in r²SCAN both without spin and as a triplet. For the charge of +2, where they lay 0.03 eV apart, the triplet puts a hole into the valence band, and so isn't counted as a state of the defect; its total energy is 0.06 eV lower than the closed shell's. With the true, wider gap the defect might hold such a triplet, so the spin at +2 is unsure in r²SCAN. No state with opposed spins and no net moment was sought.", "For the charge of +2 the higher spin is passed over only for how its spread carriers are counted. With the true, wider gap the defect might hold them otherwise than in r²SCAN, and that spin might then be the lower. So the energy at a charge of +2 turns on that, and isn't settled.", "This method gives each carrier all of its band edge's move from r²SCAN to HSE06, or none of it, though a carrier may really take a part. Carriers in a wide orbital are given all of it, which raises the calculated state by 0.8 eV at a charge of +2 and 0.4 eV at +1, and may be too much. So the energy at a charge of +2 or +1 turns on that, and isn't settled. That leaves the list of stable charges unsettled.", "With two or more holes, this defect may have a lower structure than the search found, since the atoms around it can then bond or move in more ways than were tried. So the values that this is likeliest to change aren't given, and the others are for the structures that were found."], "on_the_method": {"known_error": "This sort of defect wasn't checked systematically, but donors' levels deeper than 0.1 eV were 0.4 eV from measured ones on average, and anion vacancies' 0.6 eV; formation energies were 0.5 eV off for Schottky and Frenkel pairs, nearly all in halides, and a like calculation of neutral oxygen vacancies was 0.8 eV off."}}, "run_times": {"this_property": ["Our DFT code, r²SCAN single point (8 atoms, 60 k-points): 7 s on 4 vCPUs (Intel Xeon).", "Our DFT code, HSE06 single point with band energies (8 atoms, 75 k-points, bands at 3 k-points): 1.9 min on 16 vCPUs (Intel Xeon).", "Our DFT code, r²SCAN single point with band energies (8 atoms, 5×5×5 k-mesh, bands at 4 k-points): 16 s on 4 vCPUs (Intel Xeon).", "Our DFT code, r²SCAN DFPT Γ-point phonons, permittivity and Born charges with their ground state (8 atoms, 120 k-points, 8×8×8 k-mesh for the density and further k-points of its own for the field's response): 99 s on 16 vCPUs (AMD EPYC).", "pydefect, finite-size charge corrections, 15 runs: 1 to 5 s each on 4 vCPUs (AMD EPYC), summing to 41 s.", "Our DFT code, r²SCAN relaxation of a supercell's atoms, to compare its spins, 2 runs (48 atoms, 1 k-point): 62 s (2 steps) and 2.1 min (spin-polarised, 3 steps) on 4 vCPUs (Intel Xeon).", "Its runs, timed or not, include those on the perfect crystal, and any on an element, but not those behind its hull of competing phases."]}}